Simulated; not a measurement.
{"formula": "Cs2TeI4Cl2", "space_group": "I4/mmm", "property": "Bader charges", "method": {"name": "r²SCAN+rVV10, with Bader's analysis of the density", "program": "our DFT code", "known_error": "In our tests on over 100 crystals, our DFT code's and VASP's mean charges of an element differed by 0.01 e in the median, and by about 0.3 e at most, in perchlorates, where our DFT code's match a calculation with all the electrons."}, "notes": ["A Bader charge is not an oxidation state: in a salt it's usually smaller, and in an alloy it also counts how the atoms share the space.", "Our own script averages the atoms' charges, and gives any maximum of the density on a bond between two like atoms of a non-metal or metalloid to those atoms.", "The values leave out spin–orbit coupling.", "The remaining notes are on the crystal's structure and ground state.", "The gap of a halide in r²SCAN+rVV10 is typically 25 to 35% too narrow, by our tests.", "With spin–orbit coupling a gap in r²SCAN+rVV10 is usually too narrow, so it needn't be nearer the real one than the gap without."], "values": {"mean_charges_e": {"Cs": 0.85, "Te": 1.22, "I": -0.42, "Cl": -0.62}, "mean_basin_volumes_Å3": {"Cs": 39.7, "Te": 20.8, "I": 48.2, "Cl": 35.1}}, "structure": {"cell": {"a": 8.15, "c": 10.943}, "sites": [["Cs", "4d", 0, 0.5, 0.25], ["Te", "2a", 0, 0, 0], ["I", "8h", 0.2556, 0.2556, 0], ["Cl", "4e", 0, 0, 0.2336]], "relaxed_in": "r²SCAN+rVV10", "starting_structure": "a calculated one from the Open Quantum Materials Database"}, "ground_state": {"method": "r²SCAN+rVV10", "program": "our DFT code", "energy_above_hull_meV_per_atom": 21, "magnetic_order": "none"}, "notes_on_the_results": {"notes": ["The remaining notes are on the crystal's structure and ground state.", "The crystal's relaxation began in space group I4/m with 9 atoms in the primitive cell, and ended within 0.03 Å of the higher symmetry of space group I4/mmm."]}, "run_times": {"this_property": ["Our DFT code, r²SCAN+rVV10 single point with Bader charges (9 atoms, 5×5×5 k-mesh): 47 s on 4 vCPUs (Intel Xeon)."]}}